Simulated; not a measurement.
{"formula": "Sc4ZrPd", "space_group": "P4/mmm", "property": "magnetic ordering temperature, exchange couplings and magnons", "method": {"name": "r²SCAN linear response, with a classical Monte Carlo", "program": "The DFT code and UppASD 6.0.2"}, "notes": ["The spins are turned slightly, with all the electrons free to relax, and the energy is mapped on E = −Σ J e·e over pairs of unit vectors, so a positive J favours parallel spins.", "The response is on a k-mesh of 1,125 points, with 72 empty bands and a smearing of 0.1 eV.", "The Curie–Weiss temperature is much rougher than an ordering temperature, and can have the wrong sign where couplings compete.", "A coupling's neighbours are the number of such pairs that an atom of its first site has, on average.", "An element's sites are numbered as they come in the structure.", "The remaining notes are on the crystal's structure and ground state.", "r²SCAN can give a metal moments that are too large, or that the real one lacks, and can choose the wrong order."], "caution": "Some of these results are doubtful; see the notes after them.", "values": {"neel_temperature_K": 223, "mean_field_temperature_K": 327, "curie_weiss_temperature_K": 232, "model_keeps_the_order": true, "magnon_bandwidth_meV": 333, "fastest_magnon_speed_km_per_s": null, "mean_spins_with_what_they_induce_μB": {"Sc1": 0.92}, "chief_couplings": [{"pair": "Sc1–Sc1", "distance_Å": 3.17, "neighbours": 1, "spins": "opposed", "J_meV": -6.4}, {"pair": "Sc1–Sc1", "distance_Å": 3.34, "neighbours": 4, "spins": "parallel", "J_meV": 17.4}, {"pair": "Sc1–Sc1", "distance_Å": 4.61, "neighbours": 4, "spins": "opposed", "J_meV": -1.7}, {"pair": "Sc1–Sc1", "distance_Å": 4.72, "neighbours": 4, "spins": "parallel", "J_meV": 0.34}, {"pair": "Sc1–Sc1", "distance_Å": 7.4, "neighbours": 4, "spins": "opposed", "J_meV": 1.1}, {"pair": "Sc1–Sc1", "distance_Å": 8.74, "neighbours": 1, "spins": "opposed", "J_meV": -2.0}, {"pair": "Sc1–Sc1", "distance_Å": 9.36, "neighbours": 4, "spins": "opposed", "J_meV": -1.6}]}, "structure": {"cell": {"a": 3.341, "c": 11.91}, "sites": [["Sc", "2g", 0, 0, 0.3669], ["Sc", "2h", 0.5, 0.5, 0.1793], ["Zr", "1a", 0, 0, 0], ["Pd", "1d", 0.5, 0.5, 0.5]], "relaxed_in": "r²SCAN", "starting_structure": "a calculated one from the Alexandria database"}, "ground_state": {"method": "r²SCAN", "program": "dft", "energy_above_hull_meV_per_atom": 78, "magnetic_order": "antiferromagnetic", "kind_of_order_is_decided_in_this_method": false}, "notes_on_the_results": {"notes": ["In this calculation it is a metal. The moment on Sc2 (0.28 μB) counts as induced, and not as a spin.", "All of one atom's couplings add up to: Sc1 +84.6 meV. In such a sum each counts as positive where it favours this order. The model fades them out between 7 and 14 Å, and each sum is of the faded ones, though the chief couplings are given whole. In the model, parallel spins lie 12 meV per spin above this order, with the structure held.", "In the model this order is stable against every small turn, so no spiral, canting or other order lies lower.", "Moments this small change their size as they turn, which the model leaves out, so the temperatures may be wrong by a factor of two or more.", "The magnons are from linear spin-wave theory without anisotropy. The higher magnons would be broadened by the electrons' spin flips. The model holds these small moments at a fixed size, so its magnons may be far off.", "With all its spins parallel, the crystal lies 2.1 meV per spin above this order in r²SCAN, which is far less than in the model. The long magnons' speed rests on that energy, so the model's, 23 km/s, isn't given as a value.", "The remaining notes are on the crystal's structure and ground state.", "The magnetic order is undecided, since the lowest states are too close to rank with confidence."]}, "run_times": {"this_property": ["r²SCAN single point (6 atoms, 128 k-points, spin-polarised, light settings): 18 s on 4 vCPUs (Intel Xeon).", "r²SCAN single point with exchange couplings (6 atoms, 1,125 k-points, spin-polarised): 13 min on 16 vCPUs (AMD EPYC).", "UppASD, classical Heisenberg Monte Carlo temperature scan with the model's ground state and spin waves (2 spins and 168 couplings per cell, supercells of some thousands of spins): 26 s on 16 vCPUs (AMD EPYC).", "Together these used 3.6 vCPU-hours."]}}